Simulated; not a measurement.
{"reaction": "Rh(allyl)(C2H4)2 + H2 → RhH(C2H4)2 + propene", "what": "Exchange of allyl in (allyl)bis(ethylene)rhodium with H2, in the gas", "ligands": {"allyl": "allyl", "C2H4": "ethylene"}, "about": "Each species is calculated as one uncharged molecule in vacuum, in its lowest form found, whatever its form in a real solid, liquid or vapour. Molecules are chosen to fill series, and some have never been made.", "series": ["Exchange of X in Rh(C2H4)2X with H2, in the gas"], "method": {"program": "Our DFT code, in Gaussian basis sets, with all electrons and scalar relativity (X2C).", "structures": "Shapes, conformers and spins were searched with the learned potential OrbMol-v2. The lowest few of each spin were then relaxed in PBE0-D3(BJ), which also gave the harmonic vibrations. That used x2c-TZVPPall on C and H, and the energies' basis on other atoms.", "energies": "Single points on those structures, each with a search for lower electronic states, in x2c-TZVPPall (quadruple zeta from K on) with added diffuse functions, and with no counterpoise correction. Open shells are unrestricted, and so is a singlet where that lowers it. Each species has the spin that is lowest in ωB97M-V, which is the main method. ωB97M(2) is a double hybrid. Its second-order term can fail badly for a partly filled d shell, above all in the first row.", "CCSD(T)": "On restricted Hartree–Fock orbitals, in x2c-TZVPPall, plus MP2's change on going to x2c-QZVPPall with added diffuse functions. Hf to Hg instead have cc-pwCVTZ-PP and cc-pwCVQZ-PP, with core potentials. The valence is correlated, with any shells just under it, and the rest is frozen. It isn't extrapolated to a complete basis.", "ωB97M-V in PySCF": "A repeat in a second code, PySCF, on the same structures, in def2-TZVPPD, which has core potentials beyond Kr and otherwise no relativity.", "thermal_terms": "An ideal gas at 1 bar, of rigid rotors with PBE0-D3(BJ)'s unscaled harmonic vibrations. The entropy of modes under about 100 cm⁻¹ is damped by Grimme's formula. Only one conformer counts, so entropies and free energies of floppy molecules are rough. All the methods share these terms, and the spin–orbit shift.", "charges_and_bond_orders": "Intrinsic charges and spin populations come from our DFT code's own form of intrinsic atomic orbitals, and bond orders are Wiberg–Mayer indices in similar orbitals.", "spin_orbit_coupling": "Its shift is that of self-consistent two-component PBE0, in a triple-zeta basis with spin–orbit core potentials on heavy atoms. A light degenerate radical has its first-order lowering instead, and a free F, Cl or Br atom has its hydride's shift plus that lowering (an atom's from our DFT code's built-in PBE atom)."}, "check_against_measurements": "This reaction counts as unchecked, as the check had too few cases like it. On 30 measured exchange enthalpies (nearly all the mean, per ligand, of replacing all of a centre's halides, methyls or hydrides with HF or water), ωB97M-V is off by a mean of 5 kJ/mol (11%), and passes the marks that were set beforehand.", "check_of_the_search": "Of 139 random reactions that were searched again, with 2.5 times the effort and other random starts, 0 of 263 species and 2 of 32 saddles came out over 4 kJ/mol lower. The largest fall in a barrier was 41 kJ/mol (13%). The reaction enthalpies moved by a mean of 0.1 kJ/mol (0.04%). That leaves out 1 whose repeat hadn't ended.", "products_less_reactants": {"enthalpy_at_298_K_kJ_per_mol": {"ωB97M-V": 66.0, "PBE0-D3(BJ)": 63.8, "r²SCAN-D4": 73.2, "ωB97M(2)": 91.6, "CCSD(T)": 77.4, "ωB97M-V in PySCF": 63.0}, "agreement": "The 6 values agree on its sign. They span 29 kJ/mol, or 43% of ωB97M-V's.", "its_parts_kJ_per_mol": {"ωB97M-V electronic energy": 56.6, "spin–orbit shift": -0.3, "PBE0-D3(BJ) zero-point energy": 12.7, "heating to 298 K": -3.0}, "PBE0-D3(BJ)_entropy_at_298_K_J_per_mol_K": 74, "ωB97M-V_Gibbs_energy_at_1_bar_kJ_per_mol": {"298 K": 44, "500 K": 30, "700 K": 18}, "D3(BJ)_dispersion's_part_of_PBE0's_value_kJ_per_mol": 15.5}, "barrier": {"path": "One step, in the reactant's spin, in which one molecule of the co-reactant binds to the centre, and passes a hydrogen to the leaving ligand's donor atom. No other mechanism was searched, and one may be faster. Oxidative addition followed by reductive elimination, a common path on a centre with d electrons to spare, wasn't searched.", "search": "It's the lowest found in 32 tries with the learned potential OrbMol-v2, refined in PBE0-D3(BJ). Only the potential's own saddle, which lies close by, was followed downhill to both sides.", "check_against_measurements": "This kind of step is unchecked, as the check had no such case. A check on 9 measured activation energies (of β-hydride elimination from alkyls of B, Al and Ga, and of the decay of SiH4, Si2H6 and GeH4) missed its marks, as only 5 gave a saddle in PBE0. With ωB97M-V added for such saddles, 9 of the same cases give one, and ωB97M-V is off by a mean of 10 kJ/mol (6.3%), and most on Si2H6, whose saddle lies under its products. Its changes between like molecules are 83% off, and too few are clear for a verdict.", "notes": ["In enthalpy the saddle lies below the separate products, so parting those takes more than this barrier."], "from_the_separate_reactants_to_the_saddle_without_tunnelling": {"enthalpy_at_298_K_kJ_per_mol": {"ωB97M-V": 49.0, "PBE0-D3(BJ)": 41.6, "r²SCAN-D4": 36.2, "ωB97M(2)": 43.3, "CCSD(T)": 40.4, "ωB97M-V in PySCF": 48.8}, "agreement": "The 6 values agree on its sign. They span 13 kJ/mol, or 26% of ωB97M-V's.", "its_parts_kJ_per_mol": {"ωB97M-V electronic energy": 42.7, "spin–orbit shift": 0.0, "PBE0-D3(BJ) zero-point energy": 14.1, "heating to 298 K": -7.8}, "PBE0-D3(BJ)_entropy_at_298_K_J_per_mol_K": -126, "ωB97M-V_Gibbs_energy_at_1_bar_kJ_per_mol": {"298 K": 87, "500 K": 113, "700 K": 139}, "D3(BJ)_dispersion's_part_of_PBE0's_value_kJ_per_mol": -7.9}, "saddle_in_PBE0-D3(BJ)": {"imaginary_wavenumber_cm⁻¹": 652, "breaking": [{"bond": "H–H", "length_Å": 1.712, "order": 0.12}, {"bond": "Rh–C", "length_Å": 2.223, "order": 0.29}], "forming": [{"bond": "C–H", "length_Å": 1.817, "order": 0.34}, {"bond": "Rh–H", "length_Å": 1.554, "order": 0.67}], "moving_hydrogen's_intrinsic_charge_e": 0.0, "centre's_intrinsic_charge_e": 0.69, "atoms_Å": "Rh 0.000 0.000 0.000; C -0.561 2.146 0.143; C 0.825 1.966 0.419; C 1.702 1.409 -0.506; H -1.174 2.558 0.935; H -0.877 2.423 -0.854; H 1.157 2.085 1.443; H 1.552 1.533 -1.570; H 2.716 1.194 -0.193; C 0.372 -1.083 -1.860; C -0.528 -0.049 -2.111; H 0.024 -2.103 -1.770; H 1.417 -0.977 -2.123; H -1.584 -0.263 -2.220; H -0.196 0.857 -2.606; C 0.468 -0.562 2.058; C 1.201 -1.370 1.185; H -0.417 -0.952 2.543; H 0.959 0.244 2.590; H 2.250 -1.170 1.009; H 0.891 -2.388 0.990; H -1.093 -1.096 0.140; H -1.424 0.566 0.388"}}, "rates": {"method": "Transition-state theory for this one path, with no tunnelling or recrossing, for a free precursor molecule in 100 Pa of the co-reactant. It's capped where the step or its reverse would outrun the collisions of hard spheres 5 Å across. Oxidative addition followed by reductive elimination, a common path on a centre with d electrons to spare, wasn't searched. It's the forward rate alone, in the high-pressure limit, so a small molecule at a reactor's pressure can be far slower, and a surface far faster. The rates aren't checked against measurements, and an error of 10 kJ/mol changes one 8-fold at 300 °C. The methods share their entropies, whose error can be tenfold too, and isn't in the spread.", "200 °C": {"log10_of_the_rate_per_s": {"ωB97M-V": -2.0, "PBE0-D3(BJ)": -1.2, "r²SCAN-D4": -0.6, "ωB97M(2)": -1.4, "CCSD(T)": -1.1}, "spread_across_methods_in_powers_of_ten": 1.4, "in_ωB97M-V": {"set_by": "the saddle", "ΔH_kJ_per_mol": 46, "log10_of_the_prefactor_of_exp(−ΔH/RT)_per_s": 3.1}}, "300 °C": {"log10_of_the_rate_per_s": {"ωB97M-V": -1.1, "PBE0-D3(BJ)": -0.4, "r²SCAN-D4": 0.1, "ωB97M(2)": -0.5, "CCSD(T)": -0.3}, "spread_across_methods_in_powers_of_ten": 1.2, "in_ωB97M-V": {"set_by": "the saddle", "ΔH_kJ_per_mol": 45, "log10_of_the_prefactor_of_exp(−ΔH/RT)_per_s": 3.1}}, "400 °C": {"log10_of_the_rate_per_s": {"ωB97M-V": -0.4, "PBE0-D3(BJ)": 0.2, "r²SCAN-D4": 0.6, "ωB97M(2)": 0.1, "CCSD(T)": 0.3}, "spread_across_methods_in_powers_of_ten": 1.0, "in_ωB97M-V": {"set_by": "the saddle", "ΔH_kJ_per_mol": 45, "log10_of_the_prefactor_of_exp(−ΔH/RT)_per_s": 3.1}}}, "species": [{"species": "Rh(allyl)(C2H4)2", "name": "(allyl)bis(ethylene)rhodium", "formula": "C7H13Rh", "spin": "singlet", "spins_tried": ["singlet", "triplet"], "starts_relaxed": {"by the learned potential": 38, "by DFT, until clearly higher": 5}, "in_PBE0-D3(BJ)": {"bonds_to_the_centre": [{"ligand": "allyl", "count": 1, "binds": "by 3 of its 3 possible donor atoms", "distances_Å": {"Rh–C": [2.133, 2.145, 2.169]}, "sum_of_those_bonds'_orders": 1.21, "ligand's_intrinsic_charge_e": -0.23}, {"ligand": "C2H4", "count": 1, "binds": "by 2 of its 2 possible donor atoms", "distances_Å": {"Rh–C": [2.125, 2.166]}, "sum_of_those_bonds'_orders": 0.98, "ligand's_intrinsic_charge_e": -0.12}, {"ligand": "C2H4", "count": 1, "binds": "by 2 of its 2 possible donor atoms", "distances_Å": {"Rh–C": [2.144, 2.167]}, "sum_of_those_bonds'_orders": 0.86, "ligand's_intrinsic_charge_e": -0.18}], "angles_degrees": {"C2H4–Rh–C2H4": [104], "C2H4–Rh–allyl": [120, 134]}, "centre's_charge_e": {"intrinsic": 0.53, "Bader": 0.39}, "dipole_moment_D": 0.4, "highest_filled_level_eV": -5.79, "orbital_gap_eV": 5.14, "zero_point_energy_kJ_per_mol": 471.3, "entropy_at_298_K_J_per_mol_K": 408, "strongest_harmonic_infrared_bands_[cm⁻¹,km/mol]": [[363, 21], [382, 25], [1278, 29], [3133, 32], [3234, 33]], "atoms_Å": "Rh 0.000 0.000 0.000; C -0.962 1.769 -0.702; C -0.930 1.800 0.702; C 0.326 1.691 1.319; H -1.921 1.706 -1.206; H -0.173 2.252 -1.272; H -1.840 1.666 1.277; H 1.190 2.152 0.846; H 0.397 1.569 2.391; C -0.578 -1.001 -1.832; C -1.556 -1.167 -0.857; H 0.099 -1.810 -2.076; H -0.709 -0.259 -2.611; H -1.644 -2.101 -0.313; H -2.462 -0.573 -0.879; C 1.144 -1.784 0.329; C 1.336 -0.948 1.418; H 1.907 -1.849 -0.439; H 0.474 -2.634 0.393; H 0.802 -1.105 2.347; H 2.244 -0.361 1.502"}}, {"species": "H2", "name": "hydrogen", "formula": "H2", "smiles": "[H][H]", "spin": "singlet"}, {"species": "RhH(C2H4)2", "name": "bis(ethylene)hydridorhodium", "formula": "C4H9Rh", "spin": "singlet", "spins_tried": ["singlet", "triplet"], "starts_relaxed": {"by the learned potential": 38, "by DFT, until clearly higher": 3}, "in_PBE0-D3(BJ)": {"bonds_to_the_centre": [{"ligand": "H", "count": 1, "distances_Å": {"Rh–H": 1.5}, "bond_order": 0.91, "relaxed_force_constant_N_per_m": 308, "ligand's_intrinsic_charge_e": 0.0}, {"ligand": "C2H4", "count": 2, "binds": "by 2 of its 2 possible donor atoms", "distances_Å": {"Rh–C": [2.105, 2.126]}, "sum_of_those_bonds'_orders": 1.03, "ligand's_intrinsic_charge_e": -0.21}], "angles_degrees": {"C2H4–Rh–C2H4": [140], "C2H4–Rh–H": [90]}, "centre's_charge_e": {"intrinsic": 0.42, "Bader": 0.34}, "dipole_moment_D": 0.97, "highest_filled_level_eV": -6.51, "orbital_gap_eV": 4.97, "zero_point_energy_kJ_per_mol": 301.0, "entropy_at_298_K_J_per_mol_K": 348, "strongest_harmonic_infrared_bands_[cm⁻¹,km/mol]": [[368, 41], [456, 25], [1242, 88], [2293, 39], [3109, 29]], "atoms_Å": "Rh 0.000 0.000 0.000; H -1.224 0.590 -0.636; C 0.678 -0.703 -1.889; C 1.114 0.609 -1.679; H 1.371 -1.530 -1.757; H -0.150 -0.901 -2.561; H 0.630 1.443 -2.175; H 2.137 0.807 -1.368; C 0.136 1.709 1.222; C -0.593 0.731 1.906; H 1.181 1.887 1.464; H -0.363 2.551 0.754; H -0.117 0.157 2.697; H -1.673 0.809 1.983"}}, {"species": "propene", "name": "propene", "formula": "C3H6", "smiles": "C=CC", "spin": "singlet"}], "run_times": ["search over shapes, conformers and spins, with the learned potential OrbMol-v2, 4 runs (2 to 21 atoms): 10 to 144 s each on 4 vCPUs (AMD EPYC).", "PBE0-D3(BJ) relaxations and vibrations, in our DFT code (21 atoms): 508 s on 8 vCPUs (AMD EPYC).", "single points in four functionals, with PBE0's charges and bond orders, in our DFT code, 2 runs (21 to 23 atoms): 171 to 310 s each on 8 vCPUs (AMD EPYC).", "PBE0-D3(BJ) relaxations and vibrations, in our DFT code, 3 runs (2 to 14 atoms): 3 to 204 s each on 4 vCPUs (AMD EPYC).", "single points in four functionals, with PBE0's charges and bond orders, in our DFT code, 3 runs (2 to 14 atoms): 10 to 247 s each on 4 vCPUs (AMD EPYC).", "PBE0 single points without and with spin–orbit coupling, in our DFT code, 2 runs (21 to 23 atoms): 13 to 17 s each on 8 vCPUs (AMD EPYC).", "CCSD(T) in a triple-zeta basis, and MP2 in a quadruple-zeta one, in our DFT code, 2 runs (21 to 23 atoms): 311 to 409 s each on 32 vCPUs (AMD EPYC).", "PBE0 single points without and with spin–orbit coupling, in our DFT code, 3 runs (2 to 14 atoms): 3 to 14 s each on 4 vCPUs (AMD EPYC).", "CCSD(T) in a triple-zeta basis, and MP2 in a quadruple-zeta one, in our DFT code (2 atoms): 3 s on 4 vCPUs (AMD EPYC).", "CCSD(T) in a triple-zeta basis, and MP2 in a quadruple-zeta one, in our DFT code (14 atoms): 92 s on 16 vCPUs (AMD EPYC).", "CCSD(T) in a triple-zeta basis, and MP2 in a quadruple-zeta one, in our DFT code (9 atoms): 7 s on 8 vCPUs (AMD EPYC).", "search for the saddle point, with the learned potential OrbMol-v2 (23 atoms): 914 s on 4 vCPUs (AMD EPYC).", "PBE0-D3(BJ) saddle search and vibrations, in our DFT code (23 atoms): 150 s on 8 vCPUs (AMD EPYC)."]}